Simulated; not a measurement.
{"formula": "CaZn6Si2", "space_group": "P4/mmm", "property": "optical response and colour of a metal", "method": {"name": "r²SCAN", "program": "dft", "known_error": "In our tests on 21 metals, its reflectance near 633 nm missed the measured one by 4 percentage points in the median, but by 19 to 28 in copper, TiN and AuAl₂, and in an earlier test by 38 in VN."}, "notes": ["The spectrum is that of independent particles, without local fields or spin–orbit coupling. The free electrons' damping isn't calculated, but taken as 0.1 eV. The transitions between bands are smeared by 0.1 eV, and their lifetimes, which would smooth peaks and dips, are left out.", "A reflectance is a flat surface's at normal incidence, and the colour is that of its mirror reflection in daylight. They and ε are means over polarisations. The film is free-standing and has that mean ε, and the sunlight is AM1.5G. The sphere is far smaller than the wavelength, and a value for a range is a mean over photon energy. The dip is the lowest clear local minimum from 390 to 750 nm, and its place is only rough.", "The lowest plasmon is taken as the first energy at which ε₁ rises through zero with an ε₂ under 2, or under 5 if that zero is sharp. The strongest peak of energy loss can lie far higher. Over 8 eV ε₁ often grazes zero, so the plasmon can be many eV wide, and another zero could have counted. Its energy hasn't been tested against measurement."], "structure": {"cell": {"a": 4.033, "c": 8.986}, "sites": [["Ca", "1a", 0, 0, 0], ["Zn", "1b", 0, 0, 0.5], ["Zn", "1d", 0.5, 0.5, 0.5], ["Zn", "4i", 0, 0.5, 0.2987], ["Si", "2h", 0.5, 0.5, 0.1342]], "relaxed_in": "r²SCAN", "starting_structure": "a calculated one from the Alexandria database"}, "values": {"unscreened_plasma_energy_of_free_electrons_eV": 6.01, "least_unscreened_plasma_energy_over_polarisations_eV": 5.67, "polarisation_of_plasmon_and_onset": "along c", "lowest_plasmon_eV": 13.65, "interband_onset_eV": null, "reflectance_percent": {"450 nm": 63, "550 nm": 62, "633 nm": 64, "650 nm": 64}, "permittivity_at_633_nm": {"ε1": -9.3, "ε2": 27}, "dip_in_reflectance": {"wavelength_nm": 510, "reflectance_percent": 59}, "interband_ε2": {"0.5 eV": 65, "0.75 eV": 36, "1 eV": 36, "1.25 eV": 38, "1.5 eV": 36, "2 eV": 26, "3 eV": 23, "5 eV": 4.5}, "plasmonic_quality_−ε1/ε2_at_633_nm": 0.34, "colour_CIELAB": {"L*": 83, "a*": 3, "b*": 0, "C*": 3}, "sunlight_absorbed_by_an_opaque_piece_percent": 34, "daylight_through_a_10_nm_film_percent": 18, "width_of_hyperbolic_range_eV": 0.0, "absorption_of_a_small_sphere_in_water_um2_per_um3": {"400 to 700 nm": 9.8, "700 to 1350 nm": 4.3}, "mean_interband_ε2_from_800_to_2500_nm": 39}, "ground_state": {"method": "r²SCAN", "program": "dft", "energy_above_hull_meV_per_atom": 91, "magnetic_order": "none"}, "notes_on_the_results": {"notes": ["The free electrons' plasma energy is 6.01 eV (5.7 across c and 6.6 along c). The plasmon is given for light polarised along c, where the crystal conducts best. That polarisation's ε₁ first rises through zero at 0.94 eV, but with an ε₂ of 57 that is too damped to count as a plasmon. The lowest zero that is sharp, or has little loss, is the plasmon at 13.65 eV.", "Up to 8 eV, the mean ε₂ of the transitions between bands has a local peak of 25 at 2.8 eV. For light polarised along c, the ε₂ of the transitions between bands is already over 1 at 0.3 eV, the lowest energy that is looked at, so no onset is given. A clear window, in which it stays under 1 just above the plasmon, is looked for only where the plasmon lies under 5 eV.", "At 633 nm, by axis, ε is 0.14 + 25i across c and −28 + 31i along c. Depending on the polarisation, it reflects 57% across c and 78% along c, a contrast of 21 points.", "The absorption of a small sphere of it in water has no strong, clear peak between 0.5 and 5 eV, but rises to 60 μm² per μm³ by 5 eV. The sphere's plasmon needs ε₁ near −3.5 and a small ε₂.", "From 2.25 eV to 2.73 eV, ε₁ is negative for one polarisation and positive for another, and that is the widest of several such stretches. But to count as hyperbolic it has to be larger in size than ε₂ in both, and no such range is 0.05 eV wide. Within that stretch it comes nearest at 2.48 eV, where ε is 5.3 + 23i across c and −15 + 17i along c."]}, "run_times": {"this_property": ["r²SCAN single point with independent-particle optics (9 atoms, 384 k-points, 192-point k-mesh for the optics, 98 bands, k·p interpolation between the k-points): 69 s on 4 vCPUs (AMD EPYC)."]}}